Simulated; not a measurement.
{"subject": "A step of wet etching: the Si–N bond of Si(SiH₃)₃–NHSiH₃, attacked in water by water, helped by H₃PO₄, with 3 further water molecules", "context": "The cluster is a free molecule that stands for one site of silicon-rich nitride, with no lattice to hold it. The etchant is met in hot phosphoric acid. Clusters and etchants are crossed systematically, so this needn't be a workable etch, and one step's rate isn't a film's etch rate.", "cluster_smiles": "[SiH3][Si:1]([SiH3])([SiH3])[NH:2][SiH3]", "etchant_smiles": "[OH2:3].OP(O)(O)=O", "numbered_atoms": "1 is the centre, 2 leaves it, and 3 or an atom like it attacks. Protons on N, O, S and halogens are free to move, so the names are of the starting forms.", "total_charge": 0, "method": {"search": "A learned potential (OrbMol-v2), with a correction for the solvent that we fitted to DFT, searched at random for the complexes, intermediates and saddles, with protons passing directly or by way of the other molecules. It kept only paths on which the named etchant breaks the named bond, though a water may bind the centre too, and which leave the cluster's other bonds whole. So an attack by another of the molecules, on another bond or on a capping group may be faster. Most of that search ran on a quicker network that we taught to copy the potential, which then refined the lowest. All structures are closed shells, so no path by way of radicals, or of the solid's own electrons and holes, was searched.", "structures_and_vibrations": "B3LYP-D4 in PySCF, in a C-PCM continuum of water with SMD's radii (but at least 2 Å for metals), then converged the lowest candidates, followed each saddle downhill to both its ends by relaxations in short steps, and gave the vibrations, by differences of its forces. Its basis is def2-SVP on H to F, and def2-TZVP on heavier atoms without the main groups' f functions, with diffuse functions on N, chalcogens and halogens. Every structure, vibration and energy here is from DFT or beyond. ", "energies": "Final energies are single points by PySCF, in the def2-TZVPD basis with density fitting, in SMD's continuum of water at 25 °C, with SMD18's radii for Br and I and at least 2 Å for each metal. Elements past Kr have def2's scalar-relativistic core potentials, and there is no other relativity, no spin–orbit coupling and no counterpoise correction. The second continuum is C-PCM, with 1.2 times the van der Waals radii (1.32 Å for H, and at least 2.4 Å for metals) and no surface tensions. The values in a vacuum are on the same structures. There most ions with two or more negative charges don't bind their last electrons, which only the basis holds in. CCSD(T) is a composite estimate of its basis limit in a vacuum, with ωB97M-V's solvation energy added: Hartree–Fock in quadruple zeta, MP2's correlation extrapolated from triple and quadruple zeta (both by PySCF), and Psi4's DLPNO-CCSD(T) less its local MP2 in triple zeta, with its normal cut-offs, but for a tight one on pairs and looser ones on triples. The bases are jun-cc-pV(n+d)Z for H, B to F and Al to Cl, cc-pwCVnZ for the d block, and aug-cc-pwCVnZ less its highest diffuse shell for the heavier p block, with core potentials from Cu on. The d block's outer cores and the heavier p block's d shells are correlated, and other cores are frozen. On 14 small reactions of ours, the local approximation was 0.014 eV (0.6% of their mean size) from canonical CCSD(T) on average, and at most 0.04 eV (3%), and bound every complex a little too weakly.", "charges_and_bond_orders": "Charges, Wiberg's bond orders (both in intrinsic atomic orbitals) and frontier levels are ωB97M-V's in SMD. Atoms are numbered by their lines in that point's own structure, and angles are in degrees.", "free_energies": "A free energy adds to each method's energy the zero-point and thermal terms of a rigid rotor and harmonic oscillator, with Grimme's free-rotor entropy for soft modes, at 1 mol/L. Each state is the lowest arrangement that was found for it, with no symmetry number or entropy of conformers, so values are for one bond. Changes of conformer and of hydrogen bonds, the moves of protons away from an intermediate's centre or within the reactants' and products' complexes, and a metal's uptake of water are all taken to be fast.", "barriers_and_rates": "The barrier is the largest rise in free energy along the path, from the separate reactants, their complex, or any intermediate that is reached before that rise's top. B3LYP-D4, with estimated thermal terms, judges which minima off the path are so reached. But where such a minimum seemed deep enough to raise the barrier, and its way in lay within about 30 kJ/mol of that top, ωB97M-V at 25 °C settles it for all methods. Every method's barrier is along the path that is lowest by ωB97M-V, which needn't be its own lowest. Rates are Eyring's, with no tunnelling or recrossing. The continuum is that of pure water at 25 °C at every temperature, which is a rough stand-in for a hot or concentrated bath, and its own entropy is counted in the energy. Bringing molecules together costs a gas's entropy here, so a barrier from the separate reactants probably grows too fast with temperature, by roughly 15 kJ/mol in 100 K, and these rates give no reliable activation energy."}, "known_errors": "These calculations missed their check against measurements, in every method. On 31 measured rates of molecules in water, ωB97M-V's barriers are 13 kJ/mol (17%) off on average, which is over a hundredfold in rate. It orders 49 of 53 clearly different pairs of molecules' rates rightly, but its differences are about as far off as the measured ones are large. Against 19 etch rates of Si, Ge and their compounds, each taken as one site's barrier, it's 27 kJ/mol (30%) off, and orders only 16 of 21 clear pairs rightly, so it doesn't predict selectivities. Its 22 activation energies are 30 kJ/mol (51%) too low on average. No molecule tested an oxidation, fluoride's attack on Si, or any bond of Si or Ge but Si–O, and nothing tested HfO₂, ZrO₂, a low-k film or any III–V compound but AlN. For Si–N bonds, ωB97M-V's barriers are 38 kJ/mol (40%) too low on average against six etch rates of silicon nitride, and they wrongly make it faster than silica in dilute HF. Water's own path also runs in such a bath, so a barrier above water's doesn't mean that this etchant slows the step. In our own tests, three new searches in place of the one, with an earlier and less thorough way of following them up, moved 102 barriers by 4 kJ/mol (6%) on average, 13 of them by over 10, and by at most 26. Converging and vibrating the structures again in a triple-zeta basis on every atom moved 21 smaller cases' barriers by 1.2 kJ/mol (1.4%) on average, and by at most 4. The forces leave out the grid's response. Adding it, on a finer grid, moved 34 structures' free energies by 0.3 kJ/mol on average (0.4% of a typical barrier), and by at most 3.", "separate_reactants": {"about": "The zero of every level is the cluster alone at 1 mol/L, and the etchant together with its waters at 1 mol/L, each in the continuum.", "cluster": {"centre": "Si3", "centre's_charge": 0.42, "centre's_neighbours": [{"atoms": "Si3–N2", "group": "NH(Si), which leaves", "length_ang": 1.745, "bond_order": 0.82, "charge": -1.16, "hydrogen_bonds_accepted": 0}, {"atoms": "Si3–Si4", "group": "SiH₃", "length_ang": 2.355, "bond_order": 0.95, "charge": 0.36, "angle_from_the_leaving_atom": 111}, {"atoms": "Si3–Si5", "group": "SiH₃", "length_ang": 2.349, "bond_order": 0.98, "charge": 0.38, "angle_from_the_leaving_atom": 111}, {"atoms": "Si3–Si6", "group": "SiH₃", "length_ang": 2.351, "bond_order": 0.96, "charge": 0.38, "angle_from_the_leaving_atom": 110}], "highest_filled_eV": -8.79, "lowest_empty_eV": 0.885}, "etchant_with_its_waters": {"molecules": "H₃PO₄ + 4 H₂O", "highest_filled_eV": -11.133}}, "mechanism": "direct: no adduct of the new group was found to lie on the path", "lowest_path_found": [{"point": "the reactants' complex", "molecules": "Si₅H₁₄N⁺ + H₂PO₄⁻ + 4 H₂O", "free_energy_at_25_C_kJ_per_mol": {"ωB97M-V": 34.7, "PBE0-D3(BJ)": 28.5, "r²SCAN-D4": 33.1, "LC-ωPBE-D3(BJ)": 28.1, "ωB97M-V in C-PCM": 40.6}, "energy_without_thermal_terms_by_ωB97M-V_kJ_per_mol": -32.5, "centre": "Si2", "centre's_charge": 0.29, "centre's_neighbours": [{"atoms": "Si2–N5", "group": "NH₂(Si), which leaves", "length_ang": 1.85, "bond_order": 0.69, "charge": -0.93, "hydrogen_bonds_accepted": 0}, {"atoms": "Si2–Si1", "group": "SiH₃", "length_ang": 2.351, "bond_order": 0.98, "charge": 0.41, "angle_from_the_leaving_atom": 107}, {"atoms": "Si2–Si3", "group": "SiH₃", "length_ang": 2.35, "bond_order": 0.98, "charge": 0.42, "angle_from_the_leaving_atom": 109}, {"atoms": "Si2–Si4", "group": "SiH₃", "length_ang": 2.351, "bond_order": 0.98, "charge": 0.41, "angle_from_the_leaving_atom": 108}]}, {"point": "saddle 1", "what": "Between the two ends of its descents, Si2–O7 forms, Si2–N5 breaks and H30 moves from O7 to O12.", "unstable_mode_per_cm": "258i", "that_mode_mostly_changes": ["O12–H30", "O7–H30"], "free_energy_at_25_C_kJ_per_mol": {"ωB97M-V": 39.5, "PBE0-D3(BJ)": 44.8, "r²SCAN-D4": 43.7, "LC-ωPBE-D3(BJ)": 36.5, "ωB97M-V in C-PCM": 42.1}, "energy_without_thermal_terms_by_ωB97M-V_kJ_per_mol": -22.4, "centre": "Si2", "centre's_charge": 0.4, "centre's_neighbours": [{"atoms": "Si2–N5", "group": "NH₂(Si), which leaves", "length_ang": 2.477, "bond_order": 0.22, "charge": -0.98, "hydrogen_bonds_accepted": 0}, {"atoms": "Si2–Si1", "group": "SiH₃", "length_ang": 2.345, "bond_order": 0.97, "charge": 0.39, "angle_from_the_leaving_atom": 82}, {"atoms": "Si2–Si3", "group": "SiH₃", "length_ang": 2.351, "bond_order": 0.97, "charge": 0.4, "angle_from_the_leaving_atom": 86}, {"atoms": "Si2–Si4", "group": "SiH₃", "length_ang": 2.338, "bond_order": 0.98, "charge": 0.42, "angle_from_the_leaving_atom": 84}, {"atoms": "Si2–O7", "group": "OH₂", "length_ang": 1.866, "bond_order": 0.48, "charge": -0.74, "hydrogen_bonds_accepted": 0, "angle_from_the_leaving_atom": 179}], "other_changing_bonds": [{"atoms": "O7–H30", "length_ang": 1.137, "bond_order": 0.48}, {"atoms": "O12–H30", "length_ang": 1.285, "bond_order": 0.35}]}, {"point": "the products' complex", "molecules": "Si₄H₁₀O + H₂PO₄⁻ + SiH₆N⁺ + 3 H₂O", "free_energy_at_25_C_kJ_per_mol": {"ωB97M-V": -12.0, "PBE0-D3(BJ)": -17.1, "r²SCAN-D4": -19.5, "LC-ωPBE-D3(BJ)": -14.7, "ωB97M-V in C-PCM": -8.5}, "energy_without_thermal_terms_by_ωB97M-V_kJ_per_mol": -78.9, "centre": "Si2", "centre's_charge": 0.5, "centre's_neighbours": [{"atoms": "Si2–N5", "group": "NH₃(Si), which leaves", "length_ang": 3.983, "bond_order": 0, "charge": -0.8, "hydrogen_bonds_accepted": 0}, {"atoms": "Si2–Si1", "group": "SiH₃", "length_ang": 2.353, "bond_order": 0.96, "charge": 0.36}, {"atoms": "Si2–Si3", "group": "SiH₃", "length_ang": 2.36, "bond_order": 0.95, "charge": 0.34}, {"atoms": "Si2–Si4", "group": "SiH₃", "length_ang": 2.351, "bond_order": 0.96, "charge": 0.38}, {"atoms": "Si2–O7", "group": "OH", "length_ang": 1.672, "bond_order": 0.75, "charge": -0.9, "hydrogen_bonds_accepted": 1}]}], "barrier": {"at_25_C_kJ_per_mol": {"ωB97M-V": 39.5, "PBE0-D3(BJ)": 44.8, "r²SCAN-D4": 43.7, "LC-ωPBE-D3(BJ)": 36.5, "ωB97M-V in C-PCM": 42.1}, "range_over_the_methods_kJ_per_mol": 8.3, "that_range_as_percent_of_ωB97M-V's_barrier": 21, "by_ωB97M-V_it_runs": "from the separate reactants to saddle 1", "its_parts_by_ωB97M-V_kJ_per_mol": {"energy_in_a_vacuum": -58.1, "the_continuum": 35.7, "zero_point_energy": 3.4, "thermal_enthalpy": -0.8, "minus_T_times_entropy": 59.3}, "the_same_rise_by_the_structures'_B3LYP-D4_kJ_per_mol": 53.9}, "rates": [{"celsius": 25, "barrier_by_ωB97M-V_kJ_per_mol": 39.5, "log10_of_the_rate_per_second_with_1_mol_per_L_of_etchant": {"ωB97M-V": 5.9, "PBE0-D3(BJ)": 5.0, "r²SCAN-D4": 5.1, "LC-ωPBE-D3(BJ)": 6.4, "ωB97M-V in C-PCM": 5.4}, "log10_of_the_dilute_rate_constant_from_the_separate_reactants_by_ωB97M-V_L_per_mol_s": 5.9}, {"celsius": 80, "barrier_by_ωB97M-V_kJ_per_mol": 50.7, "log10_of_the_rate_per_second_with_1_mol_per_L_of_etchant": {"ωB97M-V": 5.4, "PBE0-D3(BJ)": 4.6, "r²SCAN-D4": 4.8, "LC-ωPBE-D3(BJ)": 5.8, "ωB97M-V in C-PCM": 5.0}}, {"celsius": 160, "barrier_by_ωB97M-V_kJ_per_mol": 66.9, "log10_of_the_rate_per_second_with_1_mol_per_L_of_etchant": {"ωB97M-V": 4.9, "PBE0-D3(BJ)": 4.3, "r²SCAN-D4": 4.4, "LC-ωPBE-D3(BJ)": 5.2, "ωB97M-V in C-PCM": 4.6}}], "net_reaction": {"about": "That bond's reaction with the neutral reagent, between separate molecules in the continuum with no explicit water, each at 1 mol/L but for water, which is pure. Against eight measured equilibria, ωB97M-V's net reactions are 28 kJ/mol (109%) too favourable for the four in which HF replaces a borate's OH, and 6 (47%) off on average for the rest.", "smiles": "O + [SiH3]N[Si]([SiH3])([SiH3])[SiH3] >> N[SiH3] + O[Si]([SiH3])([SiH3])[SiH3]", "free_energy_at_25_C_kJ_per_mol": {"ωB97M-V": -26.6, "PBE0-D3(BJ)": -21.7, "r²SCAN-D4": -29.3, "LC-ωPBE-D3(BJ)": -19.9, "CCSD(T)": -23.5, "ωB97M-V in C-PCM": -31.4}, "energy_without_thermal_terms_by_ωB97M-V_kJ_per_mol": -10.0}, "starts_in_the_search": 11051, "series": ["Si–NHSiH₃, with NH₂ or SiH₃ on the centre, in which what changes is the number of SiH₃ groups on the centre", "Si(SiH₃)₃–NHSiH₃ with each etchant"], "structures_ang": {"the separate cluster": ["Si -0.941 2.638 -0.330", "N -0.769 1.188 0.594", "Si 0.033 -0.312 0.204", "Si 2.087 -0.511 1.338", "Si 0.481 -0.467 -2.097", "Si -1.334 -2.131 0.796", "H -2.279 3.240 -0.095", "H 0.078 3.673 -0.004", "H -0.792 2.283 -1.761", "H -1.075 1.261 1.568", "H 3.019 0.579 0.936", "H 1.884 -0.416 2.810", "H 2.740 -1.815 1.044", "H 1.115 -1.794 -2.326", "H -0.758 -0.390 -2.915", "H 1.423 0.585 -2.562", "H -0.614 -3.415 0.575", "H -1.713 -2.051 2.234", "H -2.585 -2.147 -0.010"], "the reactants' complex": ["Si 1.391 0.563 -3.352", "Si -0.469 -0.324 -2.221", "Si -0.213 -2.640 -1.918", "Si -2.493 0.125 -3.332", "N -0.538 0.487 -0.560", "Si -0.832 2.275 -0.446", "O 2.199 2.145 1.262", "O 1.917 -0.976 3.105", "P 1.554 -1.540 1.664", "O 2.684 -2.661 1.447", "O 1.710 -0.439 0.634", "O 0.248 -2.278 1.666", "O -2.007 -0.948 1.301", "O 0.870 1.356 3.575", "O -1.840 1.026 3.200", "H 1.128 1.943 -3.829", "H 1.657 -0.318 -4.518", "H 2.569 0.566 -2.449", "H 1.118 -2.974 -1.362", "H -1.288 -3.184 -1.053", "H -0.335 -3.231 -3.277", "H -2.535 -0.742 -4.536", "H -3.637 -0.199 -2.442", "H -2.577 1.548 -3.746", "H -1.259 -0.010 0.029", "H 0.218 2.925 -1.251", "H -0.780 2.642 0.978", "H -2.171 2.495 -1.027", "H 2.156 1.188 1.016", "H 3.135 2.322 1.440", "H 1.490 -0.076 3.322", "H 3.587 -2.308 1.380", "H 0.367 0.215 -0.064", "H -1.209 -1.530 1.462", "H -2.754 -1.538 1.117", "H 1.253 1.814 2.791", "H -0.102 1.280 3.408", "H -1.979 0.289 2.557", "H -2.230 0.713 4.029"], "saddle 1": ["Si 1.408 0.118 -1.408", "Si -0.520 -1.157 -1.012", "Si -1.453 -2.144 -2.931", "Si -1.889 -0.911 0.868", "N -1.626 0.926 -1.770", "Si -3.380 1.044 -1.944", "O 0.300 -2.728 -0.427", "O 1.720 -1.732 3.810", "P 1.866 -1.332 2.261", "O 3.363 -0.846 2.110", "O 0.899 -0.264 1.863", "O 1.705 -2.665 1.545", "O 1.096 2.361 1.889", "O 3.738 1.671 1.540", "O -0.922 3.122 0.137", "H 1.347 1.467 -0.802", "H 1.551 0.299 -2.881", "H 2.618 -0.591 -0.921", "H -0.492 -3.159 -3.446", "H -2.728 -2.843 -2.621", "H -1.704 -1.150 -4.005", "H -1.570 -1.908 1.918", "H -1.866 0.461 1.421", "H -3.288 -1.177 0.423", "H -1.283 1.658 -1.125", "H -3.912 -0.262 -2.392", "H -3.760 2.083 -2.933", "H -3.929 1.390 -0.615", "H 0.775 -3.253 -1.094", "H 0.956 -2.703 0.502", "H 1.850 -0.988 4.423", "H 3.495 0.132 1.871", "H -1.155 1.085 -2.666", "H 0.975 1.370 1.945", "H 0.934 2.695 2.784", "H 3.984 1.786 0.609", "H 2.838 2.071 1.621", "H -1.725 3.202 0.674", "H -0.217 2.868 0.779"], "the products' complex": ["Si -0.528 -3.926 -0.062", "Si 0.765 -2.189 -0.984", "Si 2.445 -1.564 0.551", "Si 1.833 -2.950 -2.935", "N 0.469 1.782 -0.876", "Si 1.710 2.590 -1.917", "O -0.197 -0.890 -1.412", "O -2.687 1.336 1.430", "P -2.357 -0.129 1.273", "O -2.426 -0.693 -0.118", "O -0.950 -0.450 1.945", "O -3.364 -1.030 2.142", "O -2.072 2.959 -0.660", "O 0.794 1.546 1.922", "O -1.187 3.098 2.842", "H -1.661 -4.278 -0.959", "H 0.334 -5.129 0.099", "H -1.076 -3.565 1.271", "H 3.002 -0.232 0.189", "H 3.549 -2.562 0.490", "H 1.957 -1.502 1.952", "H 0.844 -3.401 -3.952", "H 2.658 -1.868 -3.540", "H 2.728 -4.091 -2.607", "H 0.283 0.789 -1.159", "H 1.155 2.613 -3.284", "H 1.901 3.946 -1.367", "H 2.934 1.771 -1.825", "H 0.740 1.740 0.133", "H -1.082 -0.812 -0.931", "H -3.454 -0.743 3.066", "H -0.467 2.265 -0.891", "H -0.271 0.288 1.928", "H -2.658 2.762 -1.406", "H -2.376 2.366 0.074", "H 0.218 2.242 2.337", "H 1.589 1.466 2.471", "H -1.293 3.957 2.406", "H -1.801 2.486 2.362"]}, "run_times": ["search by a learned potential (OrbMol-v2) plus a model of solvation (39 atoms): 945 s on 32 vCPUs (AMD EPYC).", "convergence of saddles, with the descents to their ends, by B3LYP-D4 in C-PCM water, in PySCF, 3 runs (39 atoms): 2,195 to 5,331 s each on 16 vCPUs (AMD EPYC, Intel Xeon).", "relaxation of the lowest candidates by B3LYP-D4 in C-PCM water, in PySCF, 2 runs (39 atoms): 1,084 to 1,150 s each on 16 vCPUs (AMD EPYC).", "vibrations by B3LYP-D4 in C-PCM water, in PySCF, 6 runs (39 atoms): 724 to 1,269 s each on 32 vCPUs (AMD EPYC).", "search by a learned potential (OrbMol-v2) plus a model of solvation, 3 runs (15 to 20 atoms): 21 to 636 s each on 16 vCPUs (AMD EPYC, Intel Xeon).", "relaxation of the lowest candidates by B3LYP-D4 in C-PCM water, in PySCF, 2 runs (19 to 20 atoms): 182 to 248 s each on 8 vCPUs (AMD EPYC).", "vibrations by B3LYP-D4 in C-PCM water, in PySCF, 3 runs (15 to 20 atoms): 125 to 343 s each on 16 vCPUs (AMD EPYC, Intel Xeon).", "search by a learned potential (OrbMol-v2) plus a model of solvation, 2 runs (3 to 7 atoms): 10 to 22 s each on 4 vCPUs (AMD EPYC).", "relaxation of the lowest candidates by B3LYP-D4 in C-PCM water, in PySCF, 3 runs (3 to 15 atoms): 17 to 36 s each on 4 vCPUs (AMD EPYC).", "vibrations by B3LYP-D4 in C-PCM water, in PySCF, 2 runs (3 to 7 atoms): 7 to 32 s each on 4 vCPUs (AMD EPYC).", "def2-TZVPD single points in PySCF, in four functionals in SMD water, and in ωB97M-V also in C-PCM and a vacuum, 3 runs (39 atoms): 1,709 to 2,063 s each on 8 vCPUs (AMD EPYC).", "def2-TZVPD single points in PySCF, in four functionals in SMD water, and in ωB97M-V also in C-PCM and a vacuum, 5 runs (3 to 20 atoms): 18 to 464 s each on 4 vCPUs (AMD EPYC, Intel Xeon)."]}